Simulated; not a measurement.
{"formula": "SrFeP", "space_group": "P4/nmm", "property": "electric field gradients and quadrupole couplings", "method": {"name": "r²SCAN+rVV10", "program": "dft", "known_error": "In our tests on 74 crystals, none a known magnet or with a U, 83 quadrupole couplings lay typically 10% from the measured ones, but small ones can be far off, and in four salts with nearly degenerate d orbitals Fe's Mössbauer splittings were mostly 1.6 to 3 times too large."}, "notes": ["The gradients are for atoms at rest. Vzz is the tensor's principal value of largest size. A coupling is the size of eQVzz/h, for the isotope's tabulated quadrupole moment Q (Stone, IAEA, INDC(NDS)-0833, 2021).", "The gradients are those of the magnetic state, whose order, uneven filling of the orbitals or slight distortion can give a site a gradient or an asymmetry that the structure's symmetry forbids. Where it makes a site's atoms differ, the largest is given. An NQR line leaves out the hyperfine field of that order, which would split it.", "The remaining notes are on the crystal's structure and ground state.", "r²SCAN puts the magnetic metals Cr, Fe and Co too low in energy beside many of their compounds, so one that has been made can seem unstable, most of all where that element is among its competing phases.", "In square sheets of Fe in tetrahedra, r²SCAN gives moments that are too large, and often a gap. Real crystals with such sheets are mostly metals, with smaller moments or, as in FeSe and LiFeAs, no magnetic order.", "r²SCAN+rVV10 can give a metal moments that are too large, or that the real one lacks, and can choose the wrong order."], "caution": "Some of these results are doubtful; see the notes after them.", "structure": {"origin_choice": 2, "cell": {"a": 3.847, "c": 9.162}, "sites": [["Sr", "2c", 0.25, 0.25, 0.2996], ["Fe", "2a", 0.75, 0.25, 0], ["P", "2c", 0.25, 0.25, 0.8617]], "relaxed_in": "r²SCAN+rVV10", "starting_structure": "a calculated one from the Alexandria database"}, "values": {"sites": {"Sr": {"Vzz_1e21_V_per_m2": -3.78, "asymmetry": 0.12, "Vzz_axis": "along c", "isotope": "87Sr", "quadrupole_coupling_size_MHz": 27.9, "highest_NQR_line_MHz": 4.64}, "Fe": {"Vzz_1e21_V_per_m2": -0.31, "asymmetry": 0.98}, "P": {"Vzz_1e21_V_per_m2": -0.88, "asymmetry": 0.01}}}, "ground_state": {"method": "r²SCAN+rVV10", "program": "dft", "energy_above_hull_meV_per_atom": 136, "magnetic_order": "antiferromagnetic"}, "notes_on_the_results": {"notes": ["At Fe and P, a coarser mesh of k-points may change the gradient by up to a quarter, or by 0.04 × 10²¹ V/m² where it is small.", "Where the asymmetry is near 1, Vzz's sign and axis say little.", "The remaining notes are on the crystal's structure and ground state.", "In its magnetic order, a distortion strains the crystal by up to 1.2%, which is averaged out in the structure that is given."]}, "run_times": {"this_property": ["r²SCAN+rVV10 single point with electric field gradients, 2 runs (12 atoms, spin-polarised): 69 s (336 k-points) and 2.0 min (720 k-points) on 16 vCPUs (AMD EPYC)."]}}